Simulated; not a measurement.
{"formula": "Cs3PmBi2Te6", "space_group": "C2/m", "property": "refractive index and optical absorption", "method": {"name": "r²SCAN+rVV10 by independent particles, moved to HSE06's gap, without excitons, local fields, phonons or spin–orbit coupling", "program": "Our DFT code (and our DFT code for the ground state's spin–orbit coupling)", "known_error": "We have no test with 4f electrons held in the core, and in our tests on 54 other crystals with direct gaps over 1.2 eV, it missed the refractive index measured below the gap by 3% on average."}, "notes": ["If p, d or f levels of Bi and Te form a band edge, spin–orbit coupling mixes them, which can brighten a weak or forbidden transition, though not one that parity forbids. The 4f electrons of Pm are held in the core, so every transition from or to them is missing, and the real crystal can absorb light below these onsets.", "The onsets share the error of HSE06's gap. In our tests on 56 compounds of Tl, Pb or Bi, HSE06 without spin–orbit coupling missed the measured gap by 0.5 eV on average, and was usually too wide.", "Coordinates of k are in the reciprocal axes of the conventional cell.", "The remaining notes are on the crystal's structure and ground state.", "Pm is calculated as trivalent, with its 4f electrons held in the core, so their moment and levels are left out. Its PAW file is pslibrary's, regenerated with an added f projector that was set by agreement with VASP.", "Without spin–orbit coupling, the gap in r²SCAN+rVV10 of a compound of Pb, Bi or Po can be far wider than the real one, as it is in PbTe and Bi₂Te₃.", "With spin–orbit coupling a gap in r²SCAN+rVV10 is usually too narrow, so it needn't be nearer the real one than the gap without."], "values": {"refractive_index_at_long_wavelengths": 2.95, "electronic_permittivity": 8.73, "refractive_index_at_589_nm": 3.64, "refractive_index_at_589_nm_by_polarisation": {"perpendicular to the ab plane": 3.18, "along b": 3.86, "along a": 3.87}, "birefringence_at_long_wavelengths": 0.279, "birefringence_at_589_nm": 0.686, "abbe_number": null, "onset_of_direct_absorption_at_1_per_μm_eV": 2.46, "onset_above_band_gap_eV": 0.18, "onset_of_direct_absorption_at_10_per_μm_eV": 2.53, "direct_absorption_at_589_nm_per_μm": 0, "efficiency_of_an_ideal_solar_cell_0.5_μm_thick_by_direct_absorption_percent": 12.3}, "structure": {"cell": {"a": 7.965, "b": 13.796, "c": 9.251, "beta": 106.68}, "sites": [["Cs", "2a", 0, 0, 0], ["Cs", "4g", 0, 0.3342, 0], ["Pm", "2d", 0, 0.5, 0.5], ["Bi", "4h", 0, 0.1667, 0.5], ["Te", "4i", 0.2297, 0, 0.6944], ["Te", "8j", 0.2326, 0.3325, 0.695]], "relaxed_in": "r²SCAN+rVV10", "starting_structure": "a calculated one from the Alexandria database"}, "ground_state": {"method": "r²SCAN+rVV10", "program": "Our DFT code, and our DFT code for spin–orbit coupling", "energy_above_hull_meV_per_atom": 5, "magnetic_order_without_4f_moments": "none"}, "notes_on_the_results": {"notes": ["Every transition is moved up by 0.24 eV, which makes the least direct gap 2.40 eV, as in HSE06. The band gap in HSE06 is 2.29 eV, and without phonons nothing is absorbed between the two.", "The transition across r²SCAN+rVV10's least direct gap, at the zone-boundary point k = (0, 0, 0.5), is forbidden or nearly so: its Kane energy 2|p|²/m is under 0.01 eV. The first transition at that point whose mean Kane energy is 1 eV or more lies 0.32 eV higher.", "The polarisations' onsets lie close together: their spread, from where one reaches 1 per μm to where all do, is 0.08 eV.", "Up to 9 eV, the mean ε₂, smoothed by 0.1 eV, has peaks of 17 at 3.4 eV, 6.5 at 5.4 eV and 3.3 at 7.8 eV.", "The mean index rises by 1.6755 from 656 to 486 nm, for an Abbe number of 1.6, which doesn't count, since the crystal absorbs at or near those wavelengths.", "The mean indices, the absorption, its onsets and the efficiency are from n and k averaged over the three principal polarisations, whose permittivities are the eigenvalues of the complex tensor. The electronic permittivity is the mean of those eigenvalues in the static limit, and so needn't be the mean index squared.", "Sunlight (AM1.5G) offers 9.1 mA/cm² above the band gap of 2.29 eV, of which a film 500 nm thick on a mirror, with no reflection at its front, absorbs 6.8 by direct transitions. With only the radiative loss of a perfect absorber with that gap, a film's efficiency would be 12.3%.", "Spin–orbit coupling, which is left out, narrows the least direct gap by an estimated 0.69 eV, and may move the onsets by as much. The absorption at 589 nm could then be much stronger. A solar cell's efficiency could be far from this one. That estimate is from r²SCAN's gaps with and without the coupling, in our DFT code.", "The remaining notes are on the crystal's structure and ground state.", "The earlier builds can't add it with PAW files that hold 4f electrons in the core. The two runs' gaps are 1.32 eV with the coupling and 2.05 eV without it, and the gap that is given adds that change to the ground state's own."]}, "run_times": {"this_property": ["Our DFT code, HSE06 single point with band energies (12 atoms, 3×3×3 k-mesh, bands at 7 k-points): 6.3 min on 16 vCPUs (Intel Xeon).", "Our DFT code, r²SCAN+rVV10 single point with independent-particle optics (12 atoms, 40 k-points, 20-point k-mesh for the optics, 168 bands, k·p interpolation between the k-points): 2.2 min on 4 vCPUs (Intel Xeon).", "Our DFT code, r²SCAN+rVV10 single point with independent-particle optics (12 atoms, 40 k-points, 1 k-point for the optics, 32 empty bands): 67 s on 4 vCPUs (Intel Xeon).", "Together these used 1.9 vCPU-hours."]}}